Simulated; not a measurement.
{"formula": "Cu2ZnGaTe4", "space_group": "I-42m", "property": "surface energy and work function", "of": {"face": "(1 1 0)", "terminations": ["ZnGaTe2, with Cu2Te2 at 2.10 Å beneath it as cut", "Cu2Te2, with ZnGaTe2 at 2.10 Å beneath it as cut"]}, "method": {"name": "r²SCAN+rVV10 on a slab", "program": "dft", "known_error": "In our r²SCAN tests, work functions were 0.2 eV too low on average and up to 0.7 (37 faces of 16 crystals), and five elements' mean surface energies within 21% of measurement; compounds' are untested."}, "notes": ["The surface stress is rough: in our test on one face of a metal, it went from 0.8 to 1.9 N/m with the mesh and the thickness.", "The cut breaks 4.0 Cu–Te (2.54 Å), 2.0 Ga–Te (2.63 Å) and 2.0 Zn–Te (2.62 Å) bonds per nm², for the two new faces together.", "The slab's two sides differ, so its energy and stress are their means, and any pair of numbers is in the order of the terminations.", "The slab is bare and stoichiometric. A learned potential (PET-OMat) chose its cut and starting positions, from which r²SCAN+rVV10 relaxed it, with its middle held. A reconstruction may have been missed, and no other thickness was tried.", "The values leave out spin–orbit coupling."], "values": {"mean_surface_energy_J_per_m2": 0.53, "work_function_eV": [5.0, 5.33], "mean_tensile_surface_stress_averaged_over_directions_N_per_m": 0.4, "outer_atoms_move_out_from_slab_middle_A": [{"Zn": -0.56, "Ga": -0.56, "Te": 0.27}, {"Te": 0.18, "Cu": -0.52}]}, "structure": {"cell": {"a": 5.938, "c": 12.036}, "sites": [["Cu", "4d", 0, 0.5, 0.25], ["Zn", "2a", 0, 0, 0], ["Ga", "2b", 0, 0, 0.5], ["Te", "8i", 0.2497, 0.2497, 0.131]], "relaxed_in": "r²SCAN+rVV10", "starting_structure": "a calculated one from the Alexandria database", "slab": {"atoms": 24, "thickness_A": 12.6, "surface_cell": {"a": 7.34, "b": 7.34, "gamma": 110.2}}}, "ground_state": {"method": "r²SCAN+rVV10", "program": "dft", "energy_above_hull_meV_per_atom": 13, "magnetic_order": "none"}, "run_times": {"this_property": ["The learned potential PET-OMat, first guess at the structure, which DFT may not use (8 atoms): 7 s on 4 vCPUs (AMD EPYC).", "The learned potential PET-OMat, screening and relaxations of candidate slabs, 3 runs (at most 112 atoms): from 59 s (1 face) to 4.8 min (13 faces) on 16 vCPUs (AMD EPYC), summing to 7.1 min.", "r²SCAN+rVV10 relaxation in a fixed cell, 5 runs (cell with vacuum): from 1.8 min (24 atoms, 25 k-points, 5 steps) to 3.5 min (48 atoms, 20 k-points, 11 steps) on 16 vCPUs, summing to 13 min.", "r²SCAN+rVV10 single point, 10 runs: from 18 s (8 atoms, 1,024 k-points) to 4.5 min (48 atoms, 40 k-points, cell with vacuum) on 16 vCPUs (Intel Xeon), summing to 18 min.", "Together these used 10 vCPU-hours.", "These runs were for 5 cuts of its faces together."]}}